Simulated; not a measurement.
{"formula": "K5UO5", "space_group": "C2/m", "property": "refractive index and optical absorption", "method": {"name": "r²SCAN+U by independent particles, moved to HSE06's gap, without excitons, local fields, phonons or spin–orbit coupling", "program": "dft", "known_error": "We have no test on magnets, and in our tests on 54 other crystals with direct gaps over 1.2 eV, it missed the refractive index measured below the gap by 3% on average."}, "notes": ["In a magnet one shift for all transitions is crude, and those within an ion's own shell, which colour many such crystals, are missing. With uranium, spin–orbit coupling could lower the edge by anything from almost nothing to about 1.2 eV, and no value from this spectrum is corrected for that. If p, d or f levels of uranium form a band edge, spin–orbit coupling mixes them, which can brighten a weak or forbidden transition, though not one that parity forbids, and can shrink the spread between polarisations. r²SCAN+U misplaces the f levels of uranium, so the transitions from or to them are unreliable.", "Spin–orbit coupling, which is left out, splits a partly filled f shell, and may change the gap and this spectrum markedly.", "The onsets share the error of HSE06's gap. We have no test on such magnets, and in our tests on four magnetic dioxides of actinides HSE06 missed the measured gap by 0.3 eV on average.", "The remaining notes are on the crystal's structure and ground state.", "The ground state's moments on uranium are the spins alone, without the orbital moments that spin–orbit coupling brings. The real moments on uranium, and their order, may be quite different, or they may vanish.", "In our tests on UO₂, CeO₂ and CeF₃, the gap in r²SCAN+U was about 1 to 3 eV too narrow (against the measured gaps in Chen and Kaltsoyannis, J. Phys. Chem. C 126, 11426, 2022; Lukens et al., Chemical Science, 2023; and Itoh et al., Journal of Luminescence, 2009).", "With spin–orbit coupling a gap in r²SCAN+U is usually too narrow, so it needn't be nearer the real one than the gap without.", "r²SCAN+U can choose the wrong magnetic order, or give one to a crystal that really has none."], "values": {"refractive_index_at_long_wavelengths": 1.74, "electronic_permittivity": 3.04, "refractive_index_at_589_nm": 1.78, "refractive_index_at_589_nm_by_polarisation": {"along b": 1.75, "along a": 1.78, "perpendicular to the ab plane": 1.8}, "birefringence_at_long_wavelengths": 0.055, "birefringence_at_589_nm": 0.055, "abbe_number": null, "onset_of_direct_absorption_at_1_per_μm_eV": 4.11, "onset_above_band_gap_eV": 1.76, "onset_of_direct_absorption_at_10_per_μm_eV": 4.98, "direct_absorption_at_589_nm_per_μm": 0, "efficiency_of_an_ideal_solar_cell_0.5_μm_thick_by_direct_absorption_percent": 0.7}, "structure": {"cell": {"a": 12.303, "b": 4.982, "c": 7.286, "beta": 109.49}, "sites": [["K", "2a", 0, 0, 0], ["K", "4i", 0.3036, 0, 0.1867], ["K", "4i", 0.3245, 0, 0.6545], ["U", "2c", 0, 0, 0.5], ["O", "2d", 0, 0.5, 0.5], ["O", "4i", 0.1257, 0, 0.363], ["O", "4i", 0.1322, 0, 0.7785]], "relaxed_in": "r²SCAN+U (U = 1 eV on uranium)", "starting_structure": "a guess, made by putting other elements into a known structure and scaling its cell"}, "ground_state": {"method": "r²SCAN+U", "program": "dft", "energy_above_hull_meV_per_atom": 26, "magnetic_order": "antiferromagnetic"}, "notes_on_the_results": {"notes": ["Every transition is moved up by 0.99 eV, which makes the least direct gap 2.35 eV, as in HSE06. That is also its band gap.", "The transition across r²SCAN+U's least direct gap is forbidden or nearly so: its Kane energy 2|p|²/m is under 0.01 eV. No transition at that point up to 3.0 eV higher has a mean Kane energy of 1 eV.", "Direct absorption that is under 1 per μm, but can still matter in a thick piece, begins at the least direct gap of 2.35 eV.", "Some polarisation reaches 1 per μm at 4.01 eV, and at 4.44 eV all of them do, a spread of 0.43 eV. The first polarisation lies at 7° from c and the last along b, 90° apart.", "Up to 9 eV, the mean ε₂, smoothed by 0.1 eV, has peaks of 1.9 at 5.2 eV, 3.7 at 7.5 eV, 3.4 at 8.0 eV and 2.5 at 8.7 eV.", "The mean index rises by 0.0272 from 656 to 486 nm, for an Abbe number of 28.6, which doesn't count, since the crystal absorbs at or near those wavelengths.", "Sunlight (AM1.5G) offers 8.2 mA/cm² above the band gap of 2.35 eV, of which a film 500 nm thick on a mirror, with no reflection at its front, absorbs 0.4. With only the radiative loss of a perfect absorber with that gap, a film's efficiency would be 0.7%."]}, "run_times": {"this_property": ["HSE06 single point with band energies, 2 runs (22 atoms, 24 k-points, bands at 5 k-points, spin-polarised): 16 to 17 min each on 16 vCPUs (Intel Xeon).", "PBEsol+U single point, 2 runs (22 atoms, 8 k-points, spin-polarised): 20 to 26 s each on 4 vCPUs (Intel Xeon).", "PBEsol+U search for the lowest filling of the orbitals (22 atoms, 8 k-points, spin-polarised, light settings): 31 s on 4 vCPUs (Intel Xeon).", "r²SCAN+U single point with independent-particle optics, 2 runs (22 atoms, 96 k-points, spin-polarised): 67 s (1 k-point for the optics, 55 empty bands) and 50 min (106 empty bands, k·p interpolation between the k-points) on 16 vCPUs (Intel Xeon).", "Together these used 23 vCPU-hours."]}}